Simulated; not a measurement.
{"formula": "FeRuP4", "space_group": "P2/m", "property": "Seebeck coefficient against doping and temperature", "of": {"carriers": "electrons"}, "method": {"name": "Boltzmann equation at a constant relaxation time, on r²SCAN's bands with spin–orbit coupling", "program": "The DFT code and BoltzTraP2 26.3.1", "known_error": "In our tests on 18 doped crystals with gaps under 1 eV in r²SCAN, it missed 76 measured coefficients by 24 μV/K in the median, and nine in ten by under 100."}, "notes": ["BoltzTraP2 interpolated the bands from 550 k-points that symmetry leaves distinct, and misses further points near the edges by about 1 meV.", "The undoped values hang on the gap, and the coefficient above all on the assumption that electrons and holes have the same relaxation time. At 300 K they hold only for a perfect crystal, since a real one's defects can outnumber so few carriers.", "Each mass is that of one parabolic band with as many electrons and the same conductivity or Seebeck coefficient. Those are of the electrons alone, and count the undoped crystal's own among them.", "The values without an axis are for grains of all orientations side by side. In so low a symmetry the axes are the conductivity's principal ones, which are found anew at each doping and temperature.", "While one sign of carrier conducts, the coefficient depends on how the relaxation time changes with energy, and not on its length. The second set of values has scattering in proportion to the density of states, which in doped crystals missed measurements by more, nearly always falling short, and sometimes had the wrong sign.", "Doping only moves the Fermi level in the static crystal's bands, which is crude at 10²¹ per cm³. Phonon drag and polarons are left out, and whether the crystal can be so doped or so heated isn't calculated.", "The remaining notes are on the crystal's structure and ground state.", "r²SCAN puts the magnetic metals Cr, Fe and Co too low in energy beside many of their compounds, so one that has been made can seem unstable, most of all where that element is among its competing phases."], "caution": "Some of these results are doubtful; see the notes after them.", "values": {"net_doping_per_cm3": [1e+18, 1e+19, 1e+20, 1e+21], "seebeck_coefficient_microvolt_per_K": {"300 K": [-603, -405, -216, -77], "600 K": [-17, -424, -309, -137], "900 K": [54, -17, -296, -180]}, "seebeck_coefficient_with_scattering_by_density_of_states_microvolt_per_K": {"300 K": [-541, -345, -160, -26], "600 K": [4, -356, -240, -73], "900 K": [26, -29, -239, -121]}, "seebeck_coefficient_by_axis_microvolt_per_K": {"best conducting": {"300 K": [-600, -403, -214, -75], "600 K": [-164, -451, -304, -130], "900 K": [-7, -116, -314, -166]}, "second": {"300 K": [-601, -404, -214, -72], "600 K": [216, -425, -310, -144], "900 K": [156, 148, -316, -204]}, "third": {"300 K": [-613, -416, -227, -86], "600 K": [-20, -348, -322, -148], "900 K": [25, -46, -226, -185]}}, "conductivity_over_relaxation_time_1e18_per_ohm_m_s": {"300 K": [0.023, 0.23, 2.3, 20], "600 K": [0.11, 0.23, 2.0, 18], "900 K": [0.99, 0.99, 1.9, 16]}, "conductivity_over_relaxation_time_by_axis_1e18_per_ohm_m_s": {"best conducting": {"300 K": [0.041, 0.41, 4.0, 34], "600 K": [0.15, 0.38, 3.4, 30], "900 K": [1.3, 1.3, 3.1, 25]}, "second": {"300 K": [0.017, 0.17, 1.7, 14], "600 K": [0.095, 0.17, 1.5, 13], "900 K": [0.97, 0.92, 1.5, 12]}, "third": {"300 K": [0.012, 0.12, 1.2, 12], "600 K": [0.079, 0.14, 1.1, 11], "900 K": [0.72, 0.72, 1.3, 9.6]}}, "undoped_seebeck_coefficient_microvolt_per_K": {"300 K": 222, "600 K": 101, "900 K": 62}, "undoped_seebeck_coefficient_with_scattering_by_density_of_states_microvolt_per_K": {"300 K": 392, "600 K": 102, "900 K": 33}, "undoped_seebeck_coefficient_by_axis_microvolt_per_K": {"best conducting": {"300 K": -20, "600 K": -28, "900 K": 8}, "second": {"300 K": 567, "600 K": 285, "900 K": 154}, "third": {"300 K": 228, "600 K": 98, "900 K": 33}}, "undoped_conductivity_over_relaxation_time_1e18_per_ohm_m_s": {"300 K": 0.0003, "600 K": 0.11, "900 K": 0.99}, "undoped_conductivity_over_relaxation_time_by_axis_1e18_per_ohm_m_s": {"best conducting": {"300 K": 0.00041, "600 K": 0.15, "900 K": 1.3}, "second": {"300 K": 0.00028, "600 K": 0.1, "900 K": 0.97}, "third": {"300 K": 0.00023, "600 K": 0.08, "900 K": 0.72}}, "undoped_carriers_of_each_sign_per_cm3": {"300 K": 5000000000000000.0, "600 K": 2.3e+18, "900 K": 2.5e+19}, "fermi_level_above_the_conduction_band_bottom_eV": {"300 K": [-0.12, -0.05, 0.01, 0.14], "600 K": [-0.24, -0.17, -0.05, 0.11], "900 K": [-0.24, -0.23, -0.13, 0.07]}, "conductivity_mass_in_electron_masses": {"300 K": [1.2, 1.2, 1.2, 1.4], "600 K": [1.4, 1.4, 1.4, 1.6], "900 K": [1.6, 1.6, 1.6, 1.8]}, "seebeck_mass_in_electron_masses": {"300 K": [2.3, 2.3, 2.4, 2.6], "600 K": [2.5, 2.5, 2.6, 2.7], "900 K": [2.6, 2.6, 2.6, 2.7]}, "highest_power_factor_over_relaxation_time_1e10_W_per_m_K2_s": {"300 K": 13, "600 K": 33, "900 K": 50}, "doping_at_that_power_factor_per_cm3": {"300 K": 4e+20, "600 K": 9e+20, "900 K": 1e+21}, "seebeck_coefficient_at_that_power_factor_microvolt_per_K": {"300 K": -126, "600 K": -147, "900 K": -180}, "gap_of_these_bands_eV": 0.49}, "structure": {"cell": {"a": 5.023, "b": 2.82, "c": 5.771, "beta": 90.04}, "sites": [["Fe", "1a", 0, 0, 0], ["Ru", "1h", 0.5, 0.5, 0.5], ["P", "2m", 0.1584, 0, 0.6349], ["P", "2n", 0.3247, 0.5, 0.1221]], "relaxed_in": "r²SCAN", "starting_structure": "a calculated one from the Open Quantum Materials Database"}, "ground_state": {"method": "r²SCAN", "program": "dft", "energy_above_hull_meV_per_atom": 22, "magnetic_order": "none"}, "notes_on_the_results": {"notes": ["The undoped crystal's own electrons and holes change the coefficient by 10 μV/K or more up to 10¹⁹ per cm³ at 600 K and up to 10²⁰ at 900 K, and the second set's often at heavier doping and lower temperature too. Those values, of which some even have their sign reversed, hang on the gap, and on giving electrons and holes the same relaxation time. r²SCAN usually makes a gap too narrow. HSE06 gives these bands a gap of 1.11 eV.", "The bands have a gap of 0.49 eV, against a gap of 0.48 eV without spin–orbit coupling.", "Within 0.3 eV of their bottom, the conduction bands have minima at a point near k = (0, 0.26, 0) (2 valleys). Here k is in the reciprocal axes of the conventional cell. Valleys with a barrier of under 15 meV between them count as one.", "The highest power factor is sought among the dopings of 10¹⁷ to 10²¹ per cm³ that give the coefficient the carriers' own sign, and leave the Fermi level within 0.5 eV of the gap. At 900 K it is still rising at one of those limits.", "The remaining notes are on the crystal's structure and ground state.", "In r²SCAN, a gap as narrow as this crystal's is often half the real one, or less."]}, "run_times": {"this_property": ["r²SCAN+SOC single point with band energies, 3 runs (6 atoms, 216 k-points): from 7 s (bands at 136 k-points) to 12 s (bands at 153 k-points) on 16 vCPUs (AMD EPYC), summing to 31 s.", "BoltzTraP2, band interpolation and Boltzmann transport (6 atoms, 6 bands, 550 irreducible k-points): 11 s on 4 vCPUs (AMD EPYC).", "BoltzTraP2, band interpolation and search for valleys (6 atoms, 6 bands, 550 irreducible k-points): 7 s on 4 vCPUs (AMD EPYC).", "Together these used 9.5 vCPU-minutes."]}}